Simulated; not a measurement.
{"kind": "the pinning of a ferroelectric domain wall by a point defect", "material": "HfO₂", "phase": "the polar orthorhombic phase (Pca2₁), with its long axis a, its polar and spacer layers of oxygen stacked along b, and its polar axis c. Its non-polar parent is taken as the cubic fluorite", "condition": "on its own relaxed lattice", "wall": "180° wall on (010), with the tetragonal pattern kept and the polar layers in register", "domains": "B is A under the operation (−a,b,−c) about a cation's site of the cubic fluorite. The tetragonal pattern is the oxygen columns' alternating shift along a.", "route": "As the wall moves, each oxygen stays within its own tetrahedron of cations.", "defect": "F in place of O, with a charge of +1", "site": "at (0.25, 0.25, 0.25) of the non-polar parent's cell. The oxygen's site has 4 cation neighbours in A and 4 in B", "method": "Plane-wave PAW DFT at 0 K, with no applied field and no zero-point energy, in our DFT code, whose builds are named with the runs below. The main method is r²SCAN+rVV10, on whose forces the structures were relaxed. The periodic cell has 216 sites and two walls, and is 45 Å long. Its vectors are held at the clean cell's, midway through a step. The defect repeats every 7.3 Å along the wall, one to 53 Å², and every energy is for that area. A uniform background balances its charge, with no correction. Its images make a charged sheet, whose field can attract a wall that is more polarisable than a domain. One wall was put at 4 places, 5.0 Å apart. At each, the defect began on its own site, wherever the switching had carried that, and its diffusion wasn't searched. Deep in a domain the defect lies 15.0 Å or more from either wall. Each time DFT relaxed it, the learned potential PET-MAD then relaxed 11 shaken copies, and DFT tried the lowest other forms that it found, and those from the wall's other places, if any. PET-MAD also relaxed up to 10 starts each time with one nearby oxygen moved by about 1 Å. DFT tried up to three low forms from those, and any like forms from the other places, short of a hop, which lowered none of the structures. A wall's stated distance leaves out any slide or lean of under a fifth of a step. At its lowest place, the host's moves and any empty site count from a clean cell whose wall lies only about there, which can shift them by 0.1 Å or more. A climbing elastic band joins each place to the next. It began on the clean wall's path, and on another too where PET-MAD found a lower one from other orders of the moving rows. The values in r²SCAN, PBEsol, LDA and HSE06 are single points on the main method's structures, stretched to each one's own lattice, which tend to agree better than separate relaxations would. At this wall the LDA can favour the form halfway through a step, where it usually has no point. So its barriers, which count from a band's ends, can lie far under its highest climbs, as they did by 21 to 69% in three alloys that are rich in Zr. Our DFT code's energies are on a shifted 2×2×1 k-mesh, at a cutoff of 540 eV (510 in HSE06). Its search for lower electronic states was on for each of those points, which were closed shells, without spin.", "numerical_checks": "For 55 cases in AlN, GaN and ZnO, a cell of 1.5 or 2 times the area, with longer columns, changed 54 bindings by 0.012 eV on average (7% of their mean size, and 0.15 eV at most, though some under 0.04 eV rose by half or more), and one by 0.22 eV, or 46% (GaN's N vacancy with a charge of +3, which took another form in the wider cell). But the barrier through the defect, less the clean wall's, fell in 46 of the 47 that have one, on average by about 100% of its mean size, and in nine enough to change its sign. For three defects in PbTiO₃, at 2.25 times the area, those two changes were 27% and 87%. For six at HfO₂'s Pbca wall, at twice the area, they were 7% and 104%, and for a charged vacancy the second changed sign. At another of HfO₂'s (010) walls three bindings fell by 8 to 38%, most for a charged vacancy that had held the wall partway through a step. So barriers, and such bindings, hold only for the cell that is named. Other walls of fluorites, and the niobates, hadn't been compared so. In 16 cases VASP's bindings on the same structures differed by 4% on average. Three times as many shaken copies changed none of 15 defects in AlN, HfO₂ and PbTiO₃ by over 1 meV, but shakes can miss a lower form altogether. Only fluorites can have had such starts, and the method says if they did. ", "series": ["The 180° wall on (010), with the tetragonal pattern kept and the polar layers in register, moving so that each oxygen stays within its own tetrahedron of cations, in HfO₂, on its own relaxed lattice, with a defect at (0.25, 0.25, 0.25) of the non-polar parent's cell, in a supercell of 216 sites, changing the defect", "The 180° wall on (010), with the tetragonal pattern kept and the polar layers in register, moving so that each oxygen stays within its own tetrahedron of cations, with F in place of O, with a charge of +1, at (0.25, 0.25, 0.25) of the non-polar parent's cell, in a supercell of 216 sites, changing the crystal"], "lab_check": "No measured wall energy, barrier or binding energy was found for HfO₂ or ZrO₂, so these values are unchecked. Of the first twelve 180° walls calculated in Hf₀.₅Zr₀.₅O₂, the main method's lowest is the one that is locally Pbca, which is the one that has been imaged (PMC8814215). That is a weak test, since earlier calculations agree. A preprint's line scans find more La at two of HfO₂'s walls than in the domains (arXiv:2603.15041), and our mark, set beforehand, was that La paired with a vacancy binds by over 0.05 eV at more than half of the walls. It does so at four of the six that were calculated, one of them by only 0.07 eV, and the other two give no binding, since the vacancy hops. That too is weak, as it tests only a sign, and our rule for telling a hop was settled after those runs.", "frame": "The wall lies in the xy plane, with the domain A above it and B below, and a step moves it upwards, so that B grows. From the non-polar parent, A's cations are shifted against its anions towards +x, and B's towards −x, and at a 90° wall both towards +z as well. A row is a line of atoms along x.", "meanings": "The binding energy is how far the lowest of the wall's places lies below the defect deep in the domain that it prefers. It's about zero or negative for a defect that repels the wall. It's counted from the named site, and another may be far lower even in a domain. The highest climb is the largest rise from any place to a later one as the wall passes, where steps beyond those calculated are taken to have the clean barrier.", "binding_energy_eV": {"r²SCAN+rVV10": 0.505, "r²SCAN": 0.507, "PBEsol": 0.504, "LDA": 0.504, "HSE06": 0.534}, "energy_deep_in_B_less_that_deep_in_A_eV": {"r²SCAN+rVV10": -0.001, "r²SCAN": -0.001, "PBEsol": -0.001, "LDA": -0.001, "HSE06": -0.001}, "clean_wall's_barrier_eV": {"r²SCAN+rVV10": 0.264, "r²SCAN": 0.282, "PBEsol": 0.234, "LDA": 0.191, "HSE06": 0.254}, "barrier_of_the_step_through_the_defect_upwards_and_downwards_eV": {"r²SCAN+rVV10": [0.44, 0.034], "r²SCAN": [0.434, 0.029], "PBEsol": [0.421, 0.016], "LDA": [0.422, 0.014], "HSE06": [0.434, 0.007]}, "highest_climb_to_pass_the_defect_upwards_and_downwards_eV": {"r²SCAN+rVV10": [0.769, 0.769], "r²SCAN": [0.789, 0.79], "PBEsol": [0.738, 0.739], "LDA": [0.695, 0.696], "HSE06": [0.788, 0.789]}, "agreement": "The methods agree on the sign of the defect's binding energy to the wall, and span 6% of the largest value. The methods disagree on the sign of the barrier of the step through the defect, as the mean of its two directions, less the clean wall's, and span 153% of the largest value. The methods agree on the sign of the highest climb to pass the defect, in the harder direction, less the clean wall's barrier, and span 6% of the largest value.", "as_the_wall_passes": {"states": ["defect deep in A", "wall 5.1 Å below the defect", "top of band 1", "wall 0.0 Å below the defect", "top of band 2", "wall 5.0 Å above the defect", "top of band 3", "wall 10.0 Å above the defect", "defect deep in B"], "energies_eV": {"r²SCAN+rVV10": [0.0, -0.102, -0.07, -0.506, -0.065, -0.099, 0.221, -0.015, -0.001], "r²SCAN": [0.0, -0.105, -0.077, -0.507, -0.073, -0.102, 0.223, -0.015, -0.001], "PBEsol": [0.0, -0.103, -0.088, -0.505, -0.084, -0.1, 0.197, -0.015, -0.001], "LDA": [0.0, -0.1, -0.087, -0.505, -0.083, -0.097, 0.179, -0.015, -0.001], "HSE06": [0.0, -0.111, -0.105, -0.535, -0.101, -0.109, 0.195, -0.015, -0.001]}}, "in_r²SCAN+rVV10": {"clean_wall_energy_mJ_per_m2": 420, "single_domain": {"lattice_Å": {"a": 5.231, "b": 5.018, "c": 5.043}, "change_of_polarisation_as_the_wall_passes_by_Berry_phases_µC_per_cm2": 108.0}, "deep_in_A": {"F in place of O": {"distances_to_the_nearest_counter_ions_Å": [2.17, 2.26, 2.32, 2.37], "Bader_charge": -0.82}, "furthest_move_of_a_host_atom": "Hf, by 0.16 Å"}, "deep_in_B": {"F in place of O": {"distances_to_the_nearest_counter_ions_Å": [2.17, 2.26, 2.32, 2.37], "Bader_charge": -0.82}, "furthest_move_of_a_host_atom": "Hf, by 0.16 Å"}, "at_the_lowest_of_the_wall's_places": {"F in place of O": {"distances_to_the_nearest_counter_ions_Å": [2.15, 2.15, 2.56, 2.56], "Bader_charge": -0.82}, "furthest_move_of_a_host_atom": "O, by 0.13 Å"}}, "from_the_last_filled_level_to_the_first_empty_one_on_the_k-mesh_deep_in_A_deep_in_B_and_at_the_lowest_place_eV": {"about": "The charged sheet bends the bands across this cell, which can narrow these by 1 eV or more, and in a squat cell its images can widen them. So they're neither the crystal's gap nor a lone defect's level.", "r²SCAN+rVV10": [4.41, 4.42, 4.47], "HSE06": [5.5, 5.51, 5.56], "with_the_walls_and_no_defect": {"r²SCAN+rVV10": 4.94, "HSE06": 6.09}}, "structure_in_r²SCAN+rVV10": {"about": "The atoms within 3.9 Å of the defect at the lowest of the wall's places, in Å from it.", "atoms": ["F 0.000 0.000 0.000", "Hf -1.219 -1.186 -1.313", "Hf 1.226 -1.183 1.314", "O 2.436 0.452 0.039", "O -2.437 0.451 -0.029", "O 0.002 2.520 0.001", "Hf 1.405 1.706 -1.286", "Hf -1.399 1.710 1.289", "O 0.003 -2.613 0.003", "O 0.386 0.775 -2.750", "O -0.384 0.782 2.755", "O -0.532 -1.771 2.231", "O 0.534 -1.778 -2.231", "O -2.522 -2.094 -0.017", "O 2.526 -2.094 0.017", "O -2.109 -0.255 -2.829", "O 2.111 -0.252 2.834", "O -2.006 2.335 -2.258", "O 2.009 2.340 2.261"]}, "run_times": ["r²SCAN+rVV10 relaxation of the unit cell in our DFT code, with starts or steps proposed by the learned potential PET-MAD, and its Berry phases (12 atoms): 73 s on 8 vCPUs (AMD EPYC).", "r²SCAN+rVV10 relaxations and elastic bands of a clean wall in our DFT code, with starts or steps proposed by the learned potential PET-MAD (108 atoms): 2,751 s on 8 vCPUs (AMD EPYC).", "r²SCAN+rVV10 single points in our DFT code, with a search for lower electronic states (108 atoms): 905 s on 8 vCPUs (AMD EPYC).", "r²SCAN+rVV10 relaxations and elastic bands of the clean wall in the defect's cell, in our DFT code, with starts or steps proposed by the learned potential PET-MAD (216 atoms): 2,625 s on 32 vCPUs (AMD EPYC).", "r²SCAN+rVV10 relaxations of the defect with the wall at one place, in our DFT code, with starts or steps proposed by the learned potential PET-MAD, 6 runs (216 atoms): 378 to 1,907 s each on 16 vCPUs (AMD EPYC, Intel Xeon).", "r²SCAN+rVV10 relaxations in our DFT code, where the defect's forms at the wall's places differed, from each other's: 6 s on 16 vCPUs (AMD EPYC).", "a search by the learned potential PET-MAD for forms of the defect with one anion moved far, and r²SCAN+rVV10 relaxations in our DFT code of any low ones, 6 runs: 118 to 234 s each on 16 vCPUs (AMD EPYC, Intel Xeon).", "r²SCAN+rVV10 elastic bands of one step of the wall, in our DFT code, with starts or steps proposed by the learned potential PET-MAD, 3 runs (216 atoms): 1,833 to 2,506 s each on 16 vCPUs (AMD EPYC).", "r²SCAN+rVV10 single points in our DFT code, with a search for lower electronic states, 2 runs (216 atoms): 1,195 to 2,894 s each on 16 vCPUs (AMD EPYC).", "r²SCAN relaxation of the unit cell in our DFT code, with starts or steps proposed by the learned potential PET-MAD, and its Berry phases (12 atoms): 61 s on 8 vCPUs (AMD EPYC).", "r²SCAN single points in our DFT code, with a search for lower electronic states, 2 runs (216 atoms): 1,281 to 2,874 s each on 16 vCPUs (AMD EPYC).", "PBEsol relaxation of the unit cell in our DFT code, with starts or steps proposed by the learned potential PET-MAD, and its Berry phases (12 atoms): 63 s on 8 vCPUs (AMD EPYC).", "PBEsol single points in our DFT code, with a search for lower electronic states, 2 runs (216 atoms): 302 to 865 s each on 16 vCPUs (AMD EPYC).", "LDA relaxation of the unit cell in our DFT code, with starts or steps proposed by the learned potential PET-MAD, and its Berry phases (12 atoms): 55 s on 8 vCPUs (AMD EPYC).", "LDA single points in our DFT code, with a search for lower electronic states, 2 runs (216 atoms): 310 to 859 s each on 16 vCPUs (AMD EPYC).", "HSE06 relaxation of the unit cell in our DFT code, with starts or steps proposed by the learned potential PET-MAD (12 atoms): 63 s on 8 vCPUs (AMD EPYC).", "HSE06 single points in our DFT code, with a search for lower electronic states (216 atoms): 168 s on one H200.", "HSE06 single points in our DFT code, with a search for lower electronic states (216 atoms): 12,592 s on 32 vCPUs (AMD EPYC)."]}